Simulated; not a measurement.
{"material": "Nb(110) on YAlO₃(100) (orthorhombic perovskite structure)", "family": "metal films on oxides and halides", "design": {"metal": "Nb(110)", "substrate": "YAlO3(100)"}, "interface": "Nb(110) on YAlO₃(100) (orthorhombic perovskite structure)", "metal_structure": "bcc", "model": "A clean film on a clean face, at 0 K. It is strained to a common cell with at least six of its atoms to a layer, and never to a smaller one or a multiple of that, even where the two lattices match, so it usually meets the face at many different sites. The work of adhesion is the work to part them, or twice the metal's surface energy if that is less. The contact angle follows from it by the Young–Dupré equation.", "method": "r²SCAN+rVV10 with PAW at 450 eV, in the DFT code. The learned potential PET-MAD searched for the face's reconstruction and the film's placing, and DFT relaxed the lowest that it found, with the ceramic's lower half held and the film's outer layers rigid. There is no dipole correction. Each material's crystal and surface energy, and an insulator's band edges, were calculated once beforehand, and aren't among this design's timed runs.", "check_against_measurements": {"summary": "The work of adhesion was compared with published wetting, mostly read at second hand (Harding 1970, Ogino 1973, Li 1992, Gladkikh 2015, and others). Nearly all is of liquid drops, whose works were divided by 0.78, the median ratio of the liquids' measured tensions to the calculated surface energies. On 46 pairs, changes were 0.73 J/m² off, against 0.84 for predicting none, but changes of substrate alone were no better than predicting none, and Fe, Co and Ni on silica came out about 1 J/m² too low. So the least change is supported only for a change of metal. A single contact angle, fitted to all pairs, does better, at 0.60. Pairs that reacted in the laboratory were left out, though some are allowed here, such as Ti on MgO. The angle was not scored, and the height and the barrier are unchecked. Three pairs that were found later, on Y₂O₃ and BaTiO₃, were missed by 0.4 to 0.6 J/m², and leave those figures nearly as they are. Only 16 of the listed crystals were compared, so the rest are unchecked, as are films of Sb, Bi and compounds.", "properties": {"work of adhesion": {"bar": "missed, with an error in a change of 0.73 J/m² where at most 0.45 was allowed, and 73% of signs right where 80% were needed", "least_change_taken_as_resolved": "0.8 J/m²"}}, "failed": {"a work of adhesion's change between two substrates": "an error in a change of 0.68 J/m², against a bar of 0.45 and 0.60 for predicting no change"}}, "caution": "Some of these results are doubtful; see the notes after them.", "work_of_adhesion_J_per_m2": 1.85, "work_to_part_J_per_m2": 1.85, "work_to_part_before_sides_relax_J_per_m2": 2.85, "work_to_part_by_PET_MAD_J_per_m2": 1.55, "given_back_as_sides_relax_J_per_m2": {"film": 0.18, "ceramic": 0.81}, "contact_angle_degrees": 105, "metal_surface_energy_J_per_m2": 2.48, "ceramic_surface_energy_mean_of_both_faces_J_per_m2": 1.93, "first_layer_above_highest_ceramic_atom_angstrom": 1.59, "first_layer_to_nearest_ceramic_atom": {"Nb–O": {"least_angstrom": 2.13, "mean_angstrom": 2.38, "film_atoms": 10, "film_atoms_near_the_least": 9, "near_means_within_angstrom": 0.35}, "Nb–Y": {"least_angstrom": 2.92, "mean_angstrom": 3.46, "film_atoms": 10, "film_atoms_near_the_least": 3, "near_means_within_angstrom": 0.35}, "Nb–Al": {"least_angstrom": 2.89, "mean_angstrom": 3.48, "film_atoms": 10, "film_atoms_near_the_least": 5, "near_means_within_angstrom": 0.35}}, "in_the_top_angstrom_of_a_cell_of_the_bare_face": "4 O, 1 Y and 2 Al", "area_angstrom2": 76.1, "film_principal_strains": [0.0551, -0.0608], "angle_as_laid_between_film_shortest_in_plane_bond_and_face_shortest_repeat_degrees": 15.9, "k_mesh": [3, 3, 1], "electron_barrier_with_HSE06_edges_eV": 2.53, "ceramic_HSE06_gap_on_its_mesh_eV": 7.38, "barrier_range_over_the_middle_atoms_eV": 0.24, "barrier_definition": "The bulk's HSE06 conduction edge, lined up on the electrostatic potential at the slab's middle atoms, less the slab's r²SCAN+rVV10 Fermi level. The range is the span of those atoms' line-ups. That span is between single sites of a thin, relaxed slab, and isn't the mean's error. In 173 test designs the innermost atoms alone moved the mean by at most about 0.25 eV.", "bulk_HSE06_and_r2SCAN_edges_seconds_on_16_CPUs": 37, "crystals": ["YAlO₃ is indexed in Pnma, with a = 5.310 Å, b = 7.362 Å, c = 5.168 Å, as DFT relaxed it. It started from the Materials Project's entry mp-3792, which PET-MAD relaxed first."], "structure_relaxed_by_PET_MAD": {"cell_angstrom": [[-7.362, 5.168, 0.0], [-7.362, -5.168, 0.0], [0.0, 0.0, 29.793]], "elements": ["O", "O", "O", "O", "Y", "Y", "O", "O", "Al", "Al", "Al", "Al", "O", "O", "Y", "Y", "O", "O", "O", "O", "O", "O", "O", "O", "Y", "Y", "O", "O", "Al", "Al", "Al", "Al", "O", "O", "Y", "Y", "O", "O", "O", "O", "O", "O", "O", "O", "Y", "Y", "O", "O", "Al", "Al", "Al", "Al", "O", "O", "Y", "Y", "O", "O", "O", "O", "O", "O", "O", "O", "Y", "Y", "O", "O", "Al", "Al", "Al", "Al", "O", "O", "Y", "Y", "O", "O", "O", "O", "Nb", "Nb", "Nb", "Nb", "Nb", "Nb", "Nb", "Nb", "Nb", "Nb", "Nb", "Nb", "Nb", "Nb", "Nb", "Nb", "Nb", "Nb", "Nb", "Nb", "Nb", "Nb", "Nb", "Nb", "Nb", "Nb", "Nb", "Nb", "Nb", "Nb", "Nb", "Nb", "Nb", "Nb", "Nb", "Nb", "Nb", "Nb", "Nb", "Nb"], "positions_angstrom": [[-7.246, 1.644, 5.5], [-7.246, -3.524, 5.5], [-3.8, 1.644, 5.5], [-11.162, 1.644, 5.5], [-9.204, -2.726, 6.146], [-9.204, 2.442, 6.146], [-12.885, -0.428, 6.19], [-5.522, -0.428, 6.19], [-7.26, -5.041, 6.499], [-7.26, 0.127, 6.499], [-3.785, 0.127, 6.499], [-11.147, 0.127, 6.499], [-1.841, 0.217, 6.425], [-9.203, 0.217, 6.425], [-5.522, 2.555, 6.552], [-5.522, -2.613, 6.552], [-10.752, -1.499, 7.439], [-3.39, -1.499, 7.439], [-7.655, -1.499, 7.439], [-7.655, 3.669, 7.439], [-4.002, 1.036, 8.054], [-11.364, 1.036, 8.054], [-7.042, 1.036, 8.054], [-7.042, -4.132, 8.054], [-9.203, -0.115, 8.748], [-1.841, -0.115, 8.748], [-5.522, 3.032, 8.93], [-5.522, -2.137, 8.93], [-7.33, -2.571, 9.038], [-7.33, 2.597, 9.038], [-3.714, 2.597, 9.038], [-3.714, -2.571, 9.038], [-9.203, -2.997, 9.087], [-9.203, 2.172, 9.087], [-5.522, 0.053, 9.427], [-12.884, 0.053, 9.427], [-7.685, -1.067, 10.169], [-7.685, 4.102, 10.169], [-10.72, -1.067, 10.169], [-3.358, -1.067, 10.169], [-7.058, 1.531, 10.685], [-7.046, -3.633, 10.686], [-3.975, 1.533, 10.684], [-11.371, 1.531, 10.684], [-9.203, -2.533, 11.387], [-9.206, 2.642, 11.383], [-12.889, -0.438, 11.693], [-5.517, -0.394, 11.701], [-0.027, -0.005, 11.743], [-7.392, -0.007, 11.753], [-3.635, -0.016, 11.752], [-11.031, 0.004, 11.748], [-1.823, 0.423, 11.88], [-9.218, 0.429, 11.871], [-5.513, 2.501, 12.008], [-5.524, -2.643, 12.048], [-10.714, -1.521, 12.874], [-3.376, -1.568, 12.808], [-7.683, -1.537, 12.844], [-7.689, 3.622, 12.842], [-3.864, 1.043, 13.362], [-11.382, 1.044, 13.371], [-7.127, 1.006, 13.379], [-7.071, -4.1, 13.368], [-9.224, -0.101, 14.122], [-1.805, -0.006, 14.201], [-5.51, 2.794, 14.267], [-5.532, -2.194, 14.406], [-7.364, -2.558, 14.425], [-7.467, 2.531, 14.37], [-10.972, -2.604, 14.44], [-3.652, -2.596, 14.378], [-9.16, -2.897, 14.62], [-9.249, 2.104, 14.589], [-5.443, 0.077, 14.636], [-12.942, -0.153, 14.565], [-7.661, -1.013, 15.608], [-7.563, 4.016, 15.447], [-10.896, -1.047, 15.615], [-3.382, -1.077, 15.413], [-18.928, 2.53, 17.252], [-14.981, 0.035, 17.224], [-16.025, 2.342, 16.948], [-16.713, 5.011, 17.273], [-12.051, 0.11, 17.383], [-12.932, 2.495, 17.04], [-13.912, 5.094, 17.336], [-9.944, 2.531, 17.057], [-18.155, -0.009, 17.253], [-14.347, -2.584, 17.306], [-19.933, 1.244, 19.629], [-16.285, -1.317, 19.518], [-16.96, 1.245, 19.562], [-17.693, 3.823, 19.56], [-13.318, -1.307, 19.61], [-14.017, 1.298, 19.58], [-14.794, 3.833, 19.541], [-11.074, 1.308, 19.563], [-11.867, 3.846, 19.52], [-8.168, 1.276, 19.584], [-18.824, 2.562, 21.963], [-15.144, -0.022, 21.963], [-15.88, 2.562, 21.963], [-16.616, 5.146, 21.963], [-12.199, -0.022, 21.963], [-12.935, 2.562, 21.963], [-13.671, 5.146, 21.963], [-9.99, 2.562, 21.963], [-18.088, -0.022, 21.963], [-14.407, -2.607, 21.963], [-19.929, 1.27, 24.293], [-16.248, -1.314, 24.293], [-16.984, 1.27, 24.293], [-17.72, 3.854, 24.293], [-13.303, -1.314, 24.293], [-14.039, 1.27, 24.293], [-14.775, 3.854, 24.293], [-11.094, 1.27, 24.293], [-11.83, 3.854, 24.293], [-8.15, 1.27, 24.293]]}, "structure_relaxed_by_DFT": {"cell_angstrom": [[-7.362, 5.168, 0.0], [-7.362, -5.168, 0.0], [0.0, 0.0, 29.793]], "elements": ["O", "O", "O", "O", "Y", "Y", "O", "O", "Al", "Al", "Al", "Al", "O", "O", "Y", "Y", "O", "O", "O", "O", "O", "O", "O", "O", "Y", "Y", "O", "O", "Al", "Al", "Al", "Al", "O", "O", "Y", "Y", "O", "O", "O", "O", "O", "O", "O", "O", "Y", "Y", "O", "O", "Al", "Al", "Al", "Al", "O", "O", "Y", "Y", "O", "O", "O", "O", "O", "O", "O", "O", "Y", "Y", "O", "O", "Al", "Al", "Al", "Al", "O", "O", "Y", "Y", "O", "O", "O", "O", "Nb", "Nb", "Nb", "Nb", "Nb", "Nb", "Nb", "Nb", "Nb", "Nb", "Nb", "Nb", "Nb", "Nb", "Nb", "Nb", "Nb", "Nb", "Nb", "Nb", "Nb", "Nb", "Nb", "Nb", "Nb", "Nb", "Nb", "Nb", "Nb", "Nb", "Nb", "Nb", "Nb", "Nb", "Nb", "Nb", "Nb", "Nb", "Nb", "Nb"], "positions_angstrom": [[-7.246, 1.644, 5.5], [-7.246, -3.524, 5.5], [-3.8, 1.644, 5.5], [-11.162, 1.644, 5.5], [-9.204, -2.726, 6.146], [-9.204, 2.442, 6.146], [-12.885, -0.428, 6.19], [-5.522, -0.428, 6.19], [-7.26, -5.041, 6.499], [-7.26, 0.127, 6.499], [-3.785, 0.127, 6.499], [-11.147, 0.127, 6.499], [-1.841, 0.217, 6.425], [-9.203, 0.217, 6.425], [-5.522, 2.555, 6.552], [-5.522, -2.613, 6.552], [-10.752, -1.499, 7.439], [-3.39, -1.499, 7.439], [-7.655, -1.499, 7.439], [-7.655, 3.669, 7.439], [-4.002, 1.036, 8.054], [-11.364, 1.036, 8.054], [-7.042, 1.036, 8.054], [-7.042, -4.132, 8.054], [-9.203, -0.115, 8.748], [-1.841, -0.115, 8.748], [-5.522, 3.032, 8.93], [-5.522, -2.137, 8.93], [-7.33, -2.571, 9.038], [-7.33, 2.597, 9.038], [-3.714, 2.597, 9.038], [-3.714, -2.571, 9.038], [-9.203, -2.997, 9.087], [-9.203, 2.172, 9.087], [-5.522, 0.053, 9.427], [-12.884, 0.053, 9.427], [-7.685, -1.067, 10.169], [-7.685, 4.102, 10.169], [-10.72, -1.067, 10.169], [-3.358, -1.067, 10.169], [-7.054, 1.531, 10.656], [-7.048, -3.632, 10.661], [-3.979, 1.533, 10.653], [-11.372, 1.532, 10.658], [-9.204, -2.53, 11.408], [-9.209, 2.641, 11.406], [-12.89, -0.431, 11.663], [-5.519, -0.398, 11.666], [-0.029, 0.003, 11.745], [-7.386, 0.003, 11.748], [-3.639, -0.005, 11.745], [-11.035, 0.011, 11.748], [-1.828, 0.432, 11.853], [-9.216, 0.429, 11.842], [-5.513, 2.504, 12.006], [-5.532, -2.642, 12.042], [-10.72, -1.507, 12.85], [-3.402, -1.554, 12.773], [-7.674, -1.523, 12.825], [-7.677, 3.639, 12.803], [-3.888, 1.061, 13.313], [-11.397, 1.049, 13.33], [-7.089, 1.02, 13.329], [-7.072, -4.094, 13.339], [-9.218, -0.086, 14.136], [-1.81, 0.028, 14.23], [-5.522, 2.844, 14.234], [-5.535, -2.191, 14.366], [-7.373, -2.53, 14.391], [-7.47, 2.556, 14.298], [-10.979, -2.575, 14.393], [-3.641, -2.576, 14.31], [-9.166, -2.871, 14.562], [-9.24, 2.111, 14.436], [-5.426, 0.071, 14.618], [-12.942, -0.124, 14.568], [-7.66, -1.019, 15.611], [-7.596, 3.992, 15.438], [-10.893, -1.054, 15.598], [-3.37, -1.106, 15.39], [-18.917, 2.529, 17.225], [-14.98, 0.047, 17.202], [-16.012, 2.391, 16.997], [-16.68, 5.056, 17.241], [-12.05, 0.068, 17.372], [-12.919, 2.488, 17.068], [-13.881, 5.096, 17.319], [-9.97, 2.523, 17.087], [-18.157, -0.012, 17.218], [-14.321, -2.605, 17.267], [-19.93, 1.241, 19.598], [-16.257, -1.305, 19.478], [-16.969, 1.252, 19.522], [-17.699, 3.834, 19.539], [-13.307, -1.31, 19.568], [-14.016, 1.302, 19.554], [-14.792, 3.839, 19.54], [-11.078, 1.304, 19.549], [-11.824, 3.855, 19.501], [-8.156, 1.273, 19.556], [-18.817, 2.565, 21.907], [-15.136, -0.02, 21.907], [-15.872, 2.565, 21.907], [-16.608, 5.149, 21.907], [-12.191, -0.02, 21.907], [-12.927, 2.565, 21.907], [-13.663, 5.149, 21.907], [-9.982, 2.565, 21.907], [-18.081, -0.02, 21.907], [-14.4, -2.604, 21.907], [-19.921, 1.273, 24.237], [-16.24, -1.312, 24.237], [-16.976, 1.273, 24.237], [-17.712, 3.857, 24.237], [-13.295, -1.312, 24.237], [-14.031, 1.273, 24.237], [-14.768, 3.857, 24.237], [-11.087, 1.273, 24.237], [-11.823, 3.857, 24.237], [-8.142, 1.273, 24.237]]}, "notes_on_the_results": {"warnings": ["The ceramic's top, from which the height is taken, is at its highest O, and 0.30 Å above the bare face's. Of the atoms in its outer 1 Å, 3 of 8 O have risen by 0.13 to 0.30 Å, 2 of 8 O have sunk by 0.15 to 0.18 Å and 1 of 2 Y has sunk by 0.11 Å. The rest have kept their heights within 0.1 Å."]}, "run_times": ["search of a film's placings with PET-MAD (120 atoms): 51 s on 16 vCPUs (Intel Xeon).", "r²SCAN+rVV10 relaxation of a slab, 5 runs (40 to 120 atoms): 61 to 1,228 s each on 16 vCPUs (AMD EPYC, Intel Xeon).", "r²SCAN+rVV10 levels of a slab (120 atoms): 139 s on 16 vCPUs (Intel Xeon)."]}